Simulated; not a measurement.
{"formula": "KMnAs2O7", "space_group": "P-1", "property": "orbital make-up of the electronic states", "method": {"name": "r²SCAN+U (U = 1.7 eV on Mn), with Löwdin's projections of the states", "program": "our DFT code", "known_error": "In our tests on eleven compounds of Cr to Ni, VASP's U, which acts on other orbitals than our DFT code's, gave the d states 1 to 9 points more of the valence edge, in one made the lowest empty state another band's, and moved the d states' centre up by up to 0.4 eV and the anion's p down by up to 0.6 in the five where those were compared, while another choice of orbitals often changes a share by 10 to 60% of itself."}, "notes": ["Our DFT code projects the states on free atoms' orbitals, made orthogonal by Löwdin's method, and our own script averages over energy, so counts and shares are approximate.", "A shell's centre is the mean energy of the middle 80% of its filled states, over all its element's atoms, and its marks are the means around their 10% and 90% points. Its count includes its share of the bonds, so a formally empty shell has one too.", "What a shell has below the lowest energy that is counted, as in the 2s bands of N, O and F, is left out, so its count can be short.", "Energies are from the valence-band top, and states are counted down to −12 eV, or −17 for K 3p and As 4s. A shell may have gaps between its marks, so its centre is a mean and needn't be a level. Weight in a distant band can pull a mark far out, and the centre too.", "The U lowers the filled states of the shell that it acts on and raises the empty ones, so these figures depend on its size.", "The shares of the highest filled and the lowest empty state are means over any states that are degenerate with them. Those within 0.3 eV can differ, since a flatter band nearby can outweigh that state.", "The rest of the states lies in shells that aren't named, such as most elements' outer s, or in no orbital, as between the atoms. Most metals' empty p shells aren't projected on, so their neighbours' counts and shares take in part of that weight.", "The remaining notes are on the crystal's structure and ground state.", "In our tests on oxides, the gap in r²SCAN with a U missed measured ones by 0.5 eV on average, and was about as often too wide as too narrow.", "r²SCAN+U can choose the wrong magnetic order, or give one to a crystal that really has none."], "caution": "The crystal's structure or ground state is in some doubt; see the notes after the results.", "structure": {"cell": {"a": 6.228, "b": 6.315, "c": 8.572, "alpha": 96.5, "beta": 102.39, "gamma": 103.5}, "sites": [["K", "1a", 0, 0, 0], ["K", "1b", 0, 0, 0.5], ["Mn", "2i", 0.3819, 0.693, 0.2251], ["As", "2i", 0.166, 0.4714, 0.8051], ["As", "2i", 0.4819, 0.2441, 0.3333], ["O", "2i", 0.0972, 0.6952, 0.2811], ["O", "2i", 0.2024, 0.6533, 0.9679], ["O", "2i", 0.2296, 0.6193, 0.6483], ["O", "2i", 0.3208, 0.3799, 0.2192], ["O", "2i", 0.3229, 0.2859, 0.8189], ["O", "2i", 0.429, 1.0016, 0.2116], ["O", "2i", 0.4355, 0.2332, 0.5149]], "relaxed_in": "r²SCAN+U (U = 1.7 eV on Mn)", "starting_structure": "a guess, made by putting other elements into another crystal's structure, and relaxing or resizing it with learned potentials"}, "values": {"filled_shells": {"K 3p": {"electrons_per_atom": 6.0, "centre_eV": -11.88, "lower_mark_eV": -12.1, "upper_mark_eV": -11.6}, "Mn 3d": {"electrons_per_atom": 4.8, "centre_eV": -3.42, "lower_mark_eV": -5.9, "upper_mark_eV": -0.8}, "As 4s": {"electrons_per_atom": 0.5, "centre_eV": -9.37, "lower_mark_eV": -10.2, "upper_mark_eV": -6.7}, "As 4p": {"electrons_per_atom": 1.2, "centre_eV": -5.41, "lower_mark_eV": -7.3, "upper_mark_eV": -2.6}, "O 2p": {"electrons_per_atom": 5.0, "centre_eV": -3.14, "lower_mark_eV": -6.7, "upper_mark_eV": -1.2}}, "shares_within_0.3_eV_of_the_valence_band_top_percent": {"O 2p": 52, "Mn 3d": 41, "As 4p": 2, "As 4s": 1, "the rest": 5}, "shares_within_0.3_eV_of_the_conduction_band_bottom_percent": {"Mn 3d": 56, "O 2p": 30, "As 4p": 2, "As 4s": 2, "the rest": 9}, "shares_of_the_highest_filled_state_percent": {"O 2p": 52, "Mn 3d": 40, "As 4p": 1, "As 4s": 1, "the rest": 6}, "shares_of_the_lowest_empty_state_percent": {"Mn 3d": 58, "O 2p": 28, "As 4p": 3, "As 4s": 2, "the rest": 9}}, "ground_state": {"method": "r²SCAN+U", "program": "our DFT code", "energy_above_hull_meV_per_atom": 0, "magnetic_order": "antiferromagnetic"}, "notes_on_the_results": {"notes": ["The highest energy at which K 3p holds most of the states is −11.59 eV, and the next band begins 1.30 eV above that.", "The remaining notes are on the crystal's structure and ground state.", "The electrons with a U may settle in several states, and this is the lowest that a search found in this cell."]}, "run_times": {"this_property": ["Our DFT code, r²SCAN+U single point with density of states (22 atoms, 60 k-points, 630-point k-mesh for the density of states, spin-polarised): 11 min on 16 vCPUs (Intel Xeon)."]}}